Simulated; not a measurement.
{"formula": "PbYbF7", "space_group": "P2_1", "property": "electric field gradients and quadrupole couplings", "method": {"name": "r²SCAN", "program": "dft", "known_error": "In our tests on 74 crystals, none a known magnet or with a U, 83 quadrupole couplings lay typically 10% from the measured ones, but small ones can be far off, and in four salts with nearly degenerate d orbitals Fe's Mössbauer splittings were mostly 1.6 to 3 times too large."}, "notes": ["The gradients are for atoms at rest. Vzz is the tensor's principal value of largest size. A site's number counts its element's sites in the structure's order.", "Spin–orbit coupling is left out, which can move the gradients at and beside Pb and Yb. In our tests it moved some heavy elements' by next to nothing, and Bi's in Bi₂Se₃ by over half.", "We haven't compared a gradient at Pb with measurement, so the known error doesn't cover it.", "The gradients are those of the magnetic state, whose order, uneven filling of the orbitals or slight distortion can give a site a gradient or an asymmetry that the structure's symmetry forbids. Where it makes a site's atoms differ, the largest is given.", "The remaining notes are on the crystal's structure and ground state.", "r²SCAN binds trivalent Yb too weakly, by about 0.6 eV for each Yb atom beyond its usual error, and divalent YbCl₂ by 0.4, in our tests against measurement. It also puts Yb's filled 4f levels too high, which narrows the gap of a compound of divalent Yb or closes it.", "Beside the open 4f shell of trivalent Ce, Eu or Yb, the gap in r²SCAN usually opens at the 4f levels, and was 4 to 8 times too narrow in our tests on five oxides.", "With spin–orbit coupling a gap in r²SCAN is usually too narrow, so it needn't be nearer the real one than the gap without.", "r²SCAN can choose the wrong magnetic order, or give one to a crystal that really has none."], "caution": "The crystal's structure or ground state is in some doubt; see the notes after the results.", "structure": {"cell": {"a": 5.958, "b": 5.673, "c": 8.201, "beta": 102.6}, "sites": [["Pb", "2a", 0.1876, 0, 0.2699], ["Yb", "2a", 0.3468, 0.9925, 0.8123], ["F", "2a", 0.0347, 0.2143, 0.7352], ["F", "2a", 0.1065, 0.6979, 0.7365], ["F", "2a", 0.1192, 0.9733, 0.0131], ["F", "2a", 0.242, 0.9859, 0.5257], ["F", "2a", 0.3664, 0.3185, 0.2851], ["F", "2a", 0.4806, 0.795, 0.2926], ["F", "2a", 0.4955, 0.7122, 0.9826]], "relaxed_in": "r²SCAN", "starting_structure": "a guess, made by putting other elements into another crystal's structure, and relaxing or resizing it with learned potentials"}, "values": {"sites": {"Pb": {"Vzz_1e21_V_per_m2": -6.06, "asymmetry": 0.77}, "Yb": {"Vzz_1e21_V_per_m2": null}, "F1": {"Vzz_1e21_V_per_m2": 14.5, "asymmetry": 0.12, "Vzz_axis": "towards a neighbouring Pb"}, "F2": {"Vzz_1e21_V_per_m2": 14.5, "asymmetry": 0.12, "Vzz_axis": "towards a neighbouring Pb"}, "F3": {"Vzz_1e21_V_per_m2": 15.7, "asymmetry": 0.17, "Vzz_axis": "towards a neighbouring Pb"}, "F4": {"Vzz_1e21_V_per_m2": 16.9, "asymmetry": 0.02, "Vzz_axis": "along its bonds to Pb and Yb"}, "F5": {"Vzz_1e21_V_per_m2": 14.6, "asymmetry": 0.12, "Vzz_axis": "towards a neighbouring Pb"}, "F6": {"Vzz_1e21_V_per_m2": 15.1, "asymmetry": 0.18, "Vzz_axis": "towards a neighbouring Pb"}, "F7": {"Vzz_1e21_V_per_m2": 6.89, "asymmetry": 0.26, "Vzz_axis": "towards a neighbouring Yb"}}}, "ground_state": {"method": "r²SCAN", "program": "dft", "energy_above_hull_meV_per_atom": 0, "magnetic_order": "ferromagnetic", "kind_of_order_is_decided_in_this_method": false}, "notes_on_the_results": {"notes": ["In 10²¹ V/m², Vzz comes out as +7.05 (asymmetry 0.18) at Yb. That isn't given as a value, since the f shell may be partly filled, and this calculation can't be relied on for which of its orbitals are filled.", "By Löwdin's projections, F3's p orbital along the axis of Vzz holds 1.71 electrons, and the two across it 1.93 each on average; F4's p orbital along the axis of Vzz holds 1.71 electrons, and the two across it 1.94 each on average; F6's p orbital along the axis of Vzz holds 1.72 electrons, and the two across it 1.93 each on average. These counts move charge from anions to cations, so they compare only between sites with like neighbours, and to about 0.03 electron. In our tests such counts followed large changes of a gradient, but not always those of about 10%.", "The remaining notes are on the crystal's structure and ground state.", "The magnetic order is undecided, since the lowest states are too close to rank with confidence.", "The gap depends on the order: in r²SCAN and on the same k-points, another state, with opposed spins and no net moment, has a gap that is 0.09 eV wider."]}, "run_times": {"this_property": ["r²SCAN single point with electric field gradients (18 atoms, 160 k-points, spin-polarised): 6.1 min on 16 vCPUs (Intel Xeon).", "r²SCAN single point (18 atoms, 160 k-points, spin-polarised): 6.8 min on 16 vCPUs (Intel Xeon).", "Together these used 3.5 vCPU-hours."]}}